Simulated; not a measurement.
{"formula": "La5ZnSn2", "space_group": "I4/mcm", "property": "magnetic moments under pressure", "method": {"name": "r²SCAN, from cells of slightly less and more volume with the shape and atoms relaxed, at 0 K", "program": "dft", "known_error": "In our tests of r²SCAN on three strongly magnetic metals, the net moment's fall with pressure was within 12% of the measured one in two of them, but three times too small in YFe₂, and in 29 crystals whose d ln m/d ln V was 1 or more, another meta-GGA found no magnetic order in half, and typically differed by a factor of two in the rest."}, "notes": ["The values leave out spin–orbit coupling."], "caution": "The crystal's structure or ground state is in some doubt; see the notes after the results.", "structure": {"cell": {"a": 8.739, "c": 13.204}, "sites": [["La", "4c", 0, 0, 0], ["La", "16l", 0.1681, 0.6681, 0.1566], ["Zn", "4a", 0, 0, 0.25], ["Sn", "8h", 0.3687, 0.8687, 0]], "relaxed_in": "r²SCAN", "starting_structure": "a guess, made by putting other elements into a known structure and scaling its cell"}, "values": {"log_moment_slope_with_log_volume": 6.07, "hydrostatic_bulk_modulus_GPa": 36.9}, "ground_state": {"method": "r²SCAN", "program": "dft", "energy_above_hull_meV_per_atom": 83, "magnetic_order": "ferromagnetic", "kind_of_order_is_decided_in_this_method": false}, "notes_on_the_results": {"notes": ["With 2% less and more volume (steps of 0.02 in ln V), and the shape and atoms relaxed, in the same magnetic order, the pressure changes by +0.71 and −0.76 GPa, which is a bulk modulus of 36.9 GPa. Each 1% of volume changes a by −0.05% and c by 1.10%.", "The integral of the spin density's size, which is 0.15 μB per atom, changes by −15.14% when squeezed and by +9.14% when stretched, so d ln m/d ln V is 6.07. The net moment changes by −0.173 and +0.085 μB per formula unit.", "The remaining notes are on the crystal's structure and ground state.", "The crystal's relaxation moved far from the starting structure.", "The magnetic order is undecided, since a rougher run with opposed spins, which are slight within the atomic spheres, ended near or below parallel spins and wasn't followed up. DFT often gives a metal weak moments that the real one lacks, so this one's may not be real."]}, "run_times": {"this_property": ["r²SCAN relaxation in a fixed cell, 7 runs (16 atoms, 200 k-points, spin-polarised): from 63 s (1 step) to 3.5 min (4 steps) on 16 vCPUs (Intel Xeon), summing to 13 min."]}}